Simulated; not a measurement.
{"formula": "Ba3Ga2Al3", "space_group": "Cmcm", "property": "Bader charges", "method": {"name": "r²SCAN, with Bader's analysis of the density", "program": "our DFT code", "known_error": "In our tests on over 100 crystals, our DFT code's and VASP's mean charges of an element differed by 0.01 e in the median, and by about 0.3 e at most, in perchlorates, where our DFT code's match a calculation with all the electrons."}, "notes": ["Sites are numbered by element in the order of the structure's list, and are given only where an element's atoms differ by 0.05 e or more.", "A Bader charge is not an oxidation state: in a salt it's usually smaller, and in an alloy it also counts how the atoms share the space.", "Our own script averages the atoms' charges, and gives any maximum of the density on a bond between two like atoms of a non-metal or metalloid to those atoms.", "Electrons between the atoms, as in an electride, count as an atom's unless the density has a maximum there."], "caution": "The crystal's structure or ground state is in some doubt; see the notes after the results.", "values": {"mean_charges_e": {"Ba": 1.1, "Ga": -1.69, "Al": 0.02}, "charges_of_unlike_sites_e": {"Al1": -0.42, "Al2": 0.25}, "mean_basin_volumes_Å3": {"Ba": 31.1, "Ga": 32.5, "Al": 27.1}}, "structure": {"cell": {"a": 4.453, "b": 13.11, "c": 16.432}, "sites": [["Ba", "4c", 0, 0.1416, 0.25], ["Ba", "8f", 0, 0.442, 0.1003], ["Ga", "8f", 0, 0.2625, 0.6106], ["Al", "4c", 0, 0.8451, 0.25], ["Al", "8f", 0, 0.1799, 0.0362]], "relaxed_in": "r²SCAN", "starting_structure": "a calculated one from the Alexandria database"}, "ground_state": {"method": "r²SCAN", "program": "our DFT code", "energy_above_hull_meV_per_atom": 46, "magnetic_order": "none"}, "notes_on_the_results": {"notes": ["The remaining notes are on the crystal's structure and ground state.", "The crystal lies 46 meV per atom above another structure of this formula, one from the Materials Project in space group P6_3/mmc."]}, "run_times": {"this_property": ["Our DFT code, r²SCAN single point with Bader charges (16 atoms, 192 k-points): 16 s on 16 vCPUs (AMD EPYC)."]}}